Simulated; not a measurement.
{"formula": "LiNbO2", "space_group": "R3m", "property": "lattice thermal conductivity", "of": {"temperature_K": 600}, "method": {"name": "the phonons' Boltzmann equation with three-phonon, four-phonon and isotope scattering, and wave-like tunnelling between branches, on forces from r²SCAN", "program": "The DFT code, phono3py 4.13 and FourPhonon 1.3, with our own scripts for the force constants", "known_error": "In our test of r²SCAN near 300 K on 7 crystals with such strongly damped phonons, it was typically a factor of 1.4 from the measured value, and mostly too low."}, "notes": ["The crystal is taken as perfectly ordered, and any mixing of its elements on one kind of site, as in a solid solution, would usually lower the conductivity, and greatly if their masses differ widely.", "The conductivity is a mean over directions, for the perfect lattice as it is at 0 K, whether or not that survives to this temperature.", "The force constants were fitted to the forces in 150 randomly displaced supercells, with Born charges found by perturbation theory with r²SCAN.", "The strongest bonds set the cubic forces' share, which says little of a loosely held atom.", "The carriers' medians are weighted by the heat that each mode carries, and that of the free path needn't be the product of the other two. These medians follow whichever modes still carry the heat, so more scattering can raise them.", "The carriers' speed along a direction is only its part that way, and the figures that name no direction are of the mean.", "Branches are counted from the lowest at each wavevector.", "The phonons' mesh has 3,969 wavevectors, and a listed mode's share of the heat is that of all its equivalent wavevectors together. The modes nearest Γ also stand for the longer waves that the mesh misses, so their shares, and those of the lowest frequencies, depend on the mesh. The four-phonon rates are sampled at random, so the lifetime and share of a mode that is scattered mostly that way can be far off.", "Tunnelling between branches is in the conductivity, and is left out of the shares of the heat and of the medians.", "The grains' walls are taken to scatter every phonon. The values by axis within one grain have the bulk crystal's tunnelling.", "An element's sites are numbered in the order in which the structure lists them.", "Wavevectors q are in the reciprocal axes of the conventional cell.", "The remaining notes are on the crystal's structure and ground state.", "The gap in r²SCAN is typically 20 to 30% too narrow, by our tests."], "caution": "Some of these results are doubtful; see the notes after them.", "structure": {"cell": {"a": 2.896, "c": 15.904}, "sites": [["Li", "3a", 0, 0, 0], ["Nb", "3a", 0, 0, 0.1717], ["O", "3a", 0, 0, 0.4216], ["O", "3a", 0, 0, 0.5889]], "relaxed_in": "r²SCAN", "starting_structure": "a calculated one from the Alexandria database"}, "values": {"conductivity_W_per_m_K": 8.5, "conductivity_by_axis_W_per_m_K": {"a": 11, "b": 11, "c": 3.1}, "isotopically_pure_conductivity_W_per_m_K": 8.5, "conductivity_in_100_nm_grains_W_per_m_K": 7.1, "conductivity_by_axis_within_one_100_nm_grain_W_per_m_K": {"a": 9.4, "b": 9.4, "c": 2.5}, "frequency_below_which_heat_is_carried_in_100_nm_grains_cm-1": {"50%": 162, "90%": 338}, "percent_of_heat_by_the_lowest_three_branches_in_100_nm_grains": 72, "lattice_thermal_diffusivity_mm2_per_s": 2.1, "isochoric_heat_capacity_MJ_per_m3_K": 3.98, "heat_carriers": {"median_free_path_nm": 11, "median_speed_km_per_s": 5.0, "median_lifetime_ps": 2.0, "percent_of_heat_capacity_that_carries_half_the_heat": 2.0}, "heat_carriers_along_the_best_direction": {"median_speed_km_per_s": 4.4, "median_lifetime_ps": 1.8, "percent_of_heat_capacity_that_carries_half_the_heat": 1.3}, "heat_carriers_along_the_worst_direction": {"median_speed_km_per_s": 4.1, "median_lifetime_ps": 3.6, "percent_of_heat_capacity_that_carries_half_the_heat": 0.19}, "frequency_below_which_heat_is_carried_cm-1": {"50%": 146, "90%": 314}, "percent_of_heat_by_frequency_cm-1": {"0 to 100": 33, "100 to 200": 34, "200 to 300": 21, "300 to 400": 4, "400 to 500": 1, "500 to 600": 5, "over 600": 1}, "percent_of_heat_by_branch": {"1": 16, "2": 32, "3": 26, "4": 15, "5": 2, "6": 0, "7 to 12": 8}, "modes_that_carry_the_most_heat": [{"branch": 3, "at": "q = (1/21, 0, 0)", "equivalent_wavevectors": 6, "frequency_cm-1": 56, "speed_km_per_s": 8.8, "lifetime_ps": 19, "percent_of_heat": 4.9}, {"branch": 2, "at": "q = (1/21, 0, 0)", "equivalent_wavevectors": 6, "frequency_cm-1": 34, "speed_km_per_s": 5.4, "lifetime_ps": 19, "percent_of_heat": 1.9}, {"branch": 3, "at": "q = (1/21, 1/21, 1/3)", "equivalent_wavevectors": 12, "frequency_cm-1": 98, "speed_km_per_s": 8.3, "lifetime_ps": 4.8, "percent_of_heat": 1.7}, {"branch": 3, "at": "q = (1/21, 0, 1/3)", "equivalent_wavevectors": 6, "frequency_cm-1": 62, "speed_km_per_s": 7.8, "lifetime_ps": 8.5, "percent_of_heat": 1.7}, {"branch": 3, "at": "q = (1/21, 1/21, 0)", "equivalent_wavevectors": 6, "frequency_cm-1": 96, "speed_km_per_s": 8.5, "lifetime_ps": 6.9, "percent_of_heat": 1.4}, {"branch": 3, "at": "q = (0, 0, 1/3)", "equivalent_wavevectors": 2, "frequency_cm-1": 48, "speed_km_per_s": 6.7, "lifetime_ps": 21, "percent_of_heat": 1.4}, {"branch": 3, "at": "q = (2/21, 1/21, 0)", "equivalent_wavevectors": 12, "frequency_cm-1": 144, "speed_km_per_s": 8.1, "lifetime_ps": 3.8, "percent_of_heat": 1.1}, {"branch": 2, "at": "q = (1/21, 1/21, 0)", "equivalent_wavevectors": 6, "frequency_cm-1": 60, "speed_km_per_s": 5.4, "lifetime_ps": 14, "percent_of_heat": 1.1}], "heat_capacity_weighted_anharmonic_linewidth_percent_of_frequency": 5.7, "that_linewidth_without_four_phonon_scattering_percent": 3.0, "cubic_forces_at_classical_thermal_displacements_percent_of_harmonic": 16, "four_phonon_percent_of_heat_carrying_phonons_scattering": 27, "tunnelling_percent_of_conductivity": 4}, "ground_state": {"method": "r²SCAN", "program": "dft", "energy_above_hull_meV_per_atom": 26, "magnetic_order": "none"}, "notes_on_the_results": {"notes": ["The conductivity would be 53% higher without four-phonon scattering, and 3% lower in the relaxation-time approximation.", "Our own correction for the longest sound waves, which phono3py's mesh samples poorly, gives 6% of the conductivity.", "Tunnelling isn't calculated again for the mean values without four-phonon scattering, with one isotope of each element and in grains, but is held at 0.32 W/(m K).", "By the fitted force constants, the lowest optical mode at Γ is 190 cm⁻¹, moving the atoms mostly perpendicular to c, with 93% of its kinetic energy on Li; and the lowest mode of the waves that double the cell, at q = (0, 0, 3/2), is 46 cm⁻¹, moving the atoms mostly perpendicular to c, with 73% of its kinetic energy on Nb and 22% on O (12% on O2 and 11% on O1).", "At 600 K its phonons are strongly damped. Heat then also shifts their frequencies, which is left out, and can change the value by a third or more.", "A separate calculation of its harmonic spectrum, by frozen waves, found no imaginary mode at its own wavevectors.", "The remaining notes are on the crystal's structure and ground state.", "The crystal lies 26 meV per atom above another structure of this formula, a measured one (COD 1008671) in space group P6_3/mmc."]}, "run_times": {"this_property": ["Drawing of randomly displaced supercells: 1 s on 4 vCPUs (AMD EPYC).", "r²SCAN single point, 150 runs: from 7 s (16 atoms, 3×3×3 k-mesh) to 42 s (32 atoms, 24 k-points) on 4 vCPUs (AMD EPYC), summing to 35 min.", "r²SCAN single point, 4 runs (32 atoms): from 9 s (48 k-points) to 13 s (60 k-points) on 16 vCPUs (AMD EPYC), summing to 44 s.", "r²SCAN DFPT permittivity and Born charges with their ground state (4 atoms, 400 k-points, further k-points of its own for the field's response): 17 s on 4 vCPUs (AMD EPYC).", "phono3py and FourPhonon, phonon Boltzmann transport with three-phonon scattering and randomly sampled four-phonon processes, after a fit of force constants to given forces (4 atoms, 3,969 three-phonon q-points): 4.3 min on 16 vCPUs (Intel Xeon).", "Together these used 3.7 vCPU-hours."]}}